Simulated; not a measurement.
{"formula": "NbRhSn", "space_group": "F-43m", "property": "dielectric response", "method": {"name": "r²SCAN perturbation theory, at 0 K", "program": "dft"}, "notes": ["In our tests on crystals that have gaps under 1.5 eV and no Pb or Bi, the electronic permittivity was up to 40% off.", "The indices and the reflectance, at normal incidence, hold well below the gap and above the vibrations, and the polarisability is by Clausius and Mossotti's relation.", "The listed frequencies are harmonic, at Γ and transverse, with each degenerate set given once. Stability away from Γ wasn't calculated.", "The static permittivity is for a cell that keeps its shape, so it leaves out any part from a piezoelectric strain.", "The values leave out spin–orbit coupling.", "The remaining notes are on the crystal's structure and ground state.", "In an intermetallic compound, boride, carbide or silicide of a transition metal, the gap in r²SCAN can be too wide as well as too narrow."], "caution": "Some of these results are doubtful; see the notes after them.", "values": {"static_permittivity": 31.5, "electronic_permittivity": 21.8, "ionic_permittivity": 9.69, "refractive_index": 4.67, "principal_refractive_indices": [4.666, 4.666, 4.666], "birefringence": 0.0, "reflectance_below_the_gap": 0.419, "electronic_polarisability_Å3_per_formula_unit": 12.2, "static_permittivity_tensor": [[31.5, 0, 0], [0, 31.5, 0], [0, 0, 31.5]], "electronic_permittivity_tensor": [[21.8, 0, 0], [0, 21.8, 0], [0, 0, 21.8]], "born_charges_e": [{"site": "Nb", "mean": 4.37}, {"site": "Rh", "mean": -5.78}, {"site": "Sn", "mean": 1.41}], "infrared_active_frequencies_cm-1": [187, 221], "permittivity_that_each_adds": [0.97, 8.72], "other_optical_frequencies_cm-1": [], "highest_polar_longitudinal_frequency_cm-1": 263}, "structure": {"cell": {"a": 6.165}, "sites": [["Nb", "4a", 0, 0, 0], ["Rh", "4c", 0.25, 0.25, 0.25], ["Sn", "4b", 0.5, 0.5, 0.5]], "relaxed_in": "r²SCAN", "starting_structure": "a calculated one from the Open Quantum Materials Database"}, "ground_state": {"method": "r²SCAN", "program": "dft", "energy_above_hull_meV_per_atom": 0, "magnetic_order": "none"}, "notes_on_the_results": {"notes": ["The k-mesh may be coarse for the vibrations. It wasn't refined further, since a small error in their forces would change the static permittivity by under 4%.", "The least direct gap is only 1.16 eV in r²SCAN, whose gaps are usually too narrow, so the electronic permittivity and the figures that grow with it may be too large. In our tests r²SCAN's ε∞ was 7% above measurement in GaAs, but 29% in Cu₂O, whose band edge has d states.", "Of the 9.69 that the ions add to the mean permittivity, 8.72 comes from the vibration at 221 cm⁻¹ (kinetic energy 67% Rh, 19% Nb and 14% Sn) and 0.97 from that at 187 cm⁻¹ (52% Nb and 48% Sn). The polar vibrations' mean frequency, weighted by what each adds and taken over inverse squares, is 217 cm⁻¹.", "The lowest optical vibration's kinetic energy is 52% Nb and 48% Sn, and the highest one's 67% Rh, 19% Nb and 14% Sn.", "The remaining notes are on the crystal's structure and ground state.", "Learned potentials relaxed some other structures of this formula and put them higher, and DFT didn't calculate them, so one may still be lower."], "on_the_method": {"known_error": "In our tests against measurements, in r²SCAN, electronic permittivities over 5, in transition metals' compounds, were typically 16% too high (12 crystals), and static ones from 20 to 40 were 16% off (20, mostly measured at room temperature)."}}, "run_times": {"this_property": ["r²SCAN DFPT Γ-point phonons, permittivity and Born charges with their ground state (3 atoms, 7×7×7 k-mesh, further k-points of its own for the field's response): 27 s on 4 vCPUs (Intel Xeon)."]}}